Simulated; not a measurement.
{"formula": "NaLa2CuS4", "space_group": "Cmcm", "property": "Bader charges", "method": {"name": "r²SCAN+rVV10, with Bader's analysis of the density", "program": "our DFT code", "known_error": "In our tests on over 100 crystals, our DFT code's and VASP's mean charges of an element differed by 0.01 e in the median, and by about 0.3 e at most, in perchlorates, where our DFT code's match a calculation with all the electrons."}, "notes": ["Sites are numbered by element in the order of the structure's list, and are given only where an element's atoms differ by 0.05 e or more.", "A Bader charge is not an oxidation state: in a salt it's usually smaller, and in an alloy it also counts how the atoms share the space.", "Our own script averages the atoms' charges, and gives any maximum of the density on a bond between two like atoms of a non-metal or metalloid to those atoms.", "The remaining notes are on the crystal's structure and ground state.", "r²SCAN+rVV10 puts Cu's and Ag's filled d levels too high, so such a compound's gap is typically 0.6 to 1.1 eV too narrow, and can close."], "values": {"mean_charges_e": {"Na": 0.9, "La": 1.87, "Cu": 0.43, "S": -1.27}, "charges_of_unlike_sites_e": {"S1": -1.34, "S2": -1.2, "S3": -1.27}, "mean_basin_volumes_Å3": {"Na": 11.2, "La": 20.6, "Cu": 14.4, "S": 32.3}}, "structure": {"cell": {"a": 4.091, "b": 13.617, "c": 14.081}, "sites": [["Na", "4c", 0, 0.1082, 0.25], ["La", "8f", 0, 0.365, 0.0643], ["Cu", "4c", 0, 0.84, 0.25], ["S", "4a", 0, 0, 0], ["S", "4c", 0, 0.4388, 0.25], ["S", "8f", 0, 0.2682, 0.6217]], "relaxed_in": "r²SCAN+rVV10", "starting_structure": "a calculated one, made by putting other elements into a structure from the Materials Project or the Crystallography Open Database and relaxing it with the learned potential PET-OMat"}, "ground_state": {"method": "r²SCAN+rVV10", "program": "our DFT code", "energy_above_hull_meV_per_atom": 66, "magnetic_order": "none"}, "run_times": {"this_property": ["Our DFT code, r²SCAN+rVV10 single point with Bader charges (16 atoms, 96 k-points): 69 s on 4 vCPUs (Intel Xeon)."]}}